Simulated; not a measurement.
{"formula": "C8H6AgF6N4P", "space_group": "Fdd2", "property": "orbital make-up of the electronic states", "method": {"name": "r²SCAN+rVV10, with Löwdin's projections of the states", "program": "our DFT code", "known_error": "In our tests on 61 crystals, our DFT code and VASP agreed within 0.05 eV on a centre and 1 point on a share nine times in ten, but another choice of orbitals often changes a share by 10 to 60% of itself, and typically moves a centre by 0.1 eV, or by 0.3 for an early metal's d and 0.7 for a metal's p."}, "notes": ["Our DFT code projects the states on free atoms' orbitals, made orthogonal by Löwdin's method, and our own script averages over energy, so counts and shares are approximate.", "A shell's centre is the mean energy of the middle 80% of its filled states, over all its element's atoms, and its marks are the means around their 10% and 90% points. Its count includes its share of the bonds, so a formally empty shell has one too.", "What a shell has below the lowest energy that is counted, as in the 2s bands of N, O and F, is left out, so its count can be short.", "Energies are from the valence-band top, and states are counted down to −12 eV. A shell may have gaps between its marks, so its centre is a mean and needn't be a level. Weight in a distant band can pull a mark far out, and the centre too.", "The shares of the highest filled and the lowest empty state are means over any states that are degenerate with them. Those within 0.3 eV can differ, since a flatter band nearby can outweigh that state.", "The rest of the states lies in shells that aren't named, such as most elements' outer s, or in no orbital, as between the atoms. Most metals' empty p shells aren't projected on, so their neighbours' counts and shares take in part of that weight.", "The remaining notes are on the crystal's structure and ground state.", "r²SCAN+rVV10 puts Cu's and Ag's filled d levels too high, so such a compound's gap is typically 0.6 to 1.1 eV too narrow, and can close."], "values": {"filled_shells": {"Ag 4d": {"electrons_per_atom": 9.8, "centre_eV": -1.61, "lower_mark_eV": -3.6, "upper_mark_eV": -0.3}, "C 2p": {"electrons_per_atom": 2.5, "centre_eV": -5.85, "lower_mark_eV": -9.8, "upper_mark_eV": -2.1}, "P 3p": {"electrons_per_atom": 0.8, "centre_eV": -8.26, "lower_mark_eV": -8.4, "upper_mark_eV": -8.0}, "N 2p": {"electrons_per_atom": 3.5, "centre_eV": -4.7, "lower_mark_eV": -9.5, "upper_mark_eV": -1.3}, "H 1s": {"electrons_per_atom": 0.7, "centre_eV": -6.52, "lower_mark_eV": -9.8, "upper_mark_eV": -3.4}, "F 2p": {"electrons_per_atom": 5.6, "centre_eV": -5.15, "lower_mark_eV": -8.5, "upper_mark_eV": -3.2}}, "shares_within_0.3_eV_of_the_valence_band_top_percent": {"Ag 4d": 48, "N 2p": 34, "C 2p": 6, "H 1s": 2, "the rest": 10}, "shares_within_0.3_eV_of_the_conduction_band_bottom_percent": {"C 2p": 70, "N 2p": 24, "Ag 4d": 1, "the rest": 4}, "shares_of_the_highest_filled_state_percent": {"Ag 4d": 44, "N 2p": 37, "C 2p": 7, "H 1s": 2, "the rest": 9}, "shares_of_the_lowest_empty_state_percent": {"C 2p": 74, "N 2p": 20, "Ag 4d": 1, "the rest": 4}}, "structure": {"cell": {"a": 9.018, "b": 17.513, "c": 14.215}, "sites": [["Ag", "8a", 0, 0, 0.0133], ["C", "16b", 0.0526, 0.2349, 0.629], ["C", "16b", 0.0715, 0.0198, 0.3419], ["C", "16b", 0.0815, 0.1568, 0.1047], ["C", "16b", 0.0864, 0.0955, 0.3143], ["P", "8a", 0, 0, 0.6215], ["N", "16b", 0.0331, 0.3819, 0.5693], ["N", "16b", 0.0758, 0.2281, 0.1366], ["H", "16b", -0.0076, 0.1281, 0.2887], ["H", "16b", 0.0567, 0.1773, 0.6563], ["H", "16b", 0.0633, 0.3771, 0.3593], ["F", "16b", 0.0164, 0.0646, 0.7016], ["F", "16b", 0.0154, 0.065, 0.5409], ["F", "16b", 0.0714, 0.2385, 0.8709]], "relaxed_in": "r²SCAN+rVV10", "starting_structure": "a measured one from the Crystallography Open Database"}, "ground_state": {"method": "r²SCAN+rVV10", "program": "our DFT code", "energy_above_hull_meV_per_atom": 208, "magnetic_order": "none"}, "notes_on_the_results": {"notes": ["The remaining notes are on the crystal's structure and ground state.", "Its volume ends 8% smaller and its cell's c ends 8% shorter than in the measured structure from which it began."]}, "run_times": {"this_property": ["Our DFT code, r²SCAN+rVV10 single point with density of states (52 atoms, 4×4×4 k-mesh, 8×8×8 k-mesh for the density of states): 3.0 min on 16 vCPUs (AMD EPYC)."]}}